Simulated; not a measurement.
{"formula": "Y8Ga3Te4S", "space_group": "R-3m", "property": "relaxed structure and formation energy", "method": {"name": "r²SCAN+rVV10", "program": "dft"}, "notes": ["A learned potential took the relaxation's first steps, and DFT finished it. No distortion of lower symmetry was looked for, except any that an order of spins or orbitals brings, so the crystal may be unstable against one.", "The values with spin–orbit coupling rest on a further run, with no atom moved. All the others leave it out.", "The hull is built from a list of measured and predicted phases of these elements, in the same method. Most of those were relaxed by a learned potential and then loosely by DFT, which in a few left the potential's cell as it was.", "In our tests the cohesive energies of 22 transition metals missed by 0.4 eV per atom on average, and a compound carries its elements' errors in proportion.", "The states at the Fermi level are averaged over about 0.1 eV.", "A label such as Y1 counts that element's sites, in the structure's order.", "Our list of phases has no other structure of this formula, so none was compared."], "structure": {"cell": {"a": 8.312, "c": 21.535}, "sites": [["Y", "6c", 0, 0, 0.2437], ["Y", "18h", 0.1671, 0.8329, 0.574], ["Ga", "9d", 0.5, 0, 0.5], ["Te", "3a", 0, 0, 0], ["Te", "9e", 0.5, 0, 0], ["S", "3b", 0, 0, 0.5]], "relaxed_in": "r²SCAN+rVV10", "before_relaxation": {"source": "a calculated one from the Alexandria database", "space_group": "R-3m", "cell": {"a": 8.341, "c": 21.683}, "sites": [["Y", "6c", 0, 0, 0.2442], ["Y", "18h", 0.1663, 0.8337, 0.5743], ["Ga", "9d", 0.5, 0, 0.5], ["Te", "3a", 0, 0, 0], ["Te", "9e", 0.5, 0, 0], ["S", "3b", 0, 0, 0.5]]}}, "values": {"formation_energy_eV_per_atom": -1.363, "energy_above_hull_meV_per_atom": 45, "cohesive_energy_eV_per_atom": 4.92, "band_gap_eV": 0.0, "states_at_fermi_level_per_eV_per_atom": 0.42, "unenhanced_sommerfeld_coefficient_mJ_per_K2_per_mol_of_atoms": 0.98, "density_g_per_cm3": 5.66, "volume_Å3_per_atom": 26.84, "magnetic_order": "none", "formation_energy_with_spin_orbit_eV_per_atom": -1.359, "band_gap_with_spin_orbit_eV": 0.0, "states_at_fermi_level_with_spin_orbit_per_eV_per_atom": 0.42, "dimensions_of_bonding": 3, "is_polar": false, "nearest_neighbours_Å": {"Y–Ga": 2.88, "Y–S": 2.89, "Y–Te": 3.08}, "neighbours": {"Y1": "3 Ga at 2.92 Å and 3 Te at 3.08 Å", "Y2": "2 Ga at 2.88 Å, 1 S at 2.89 Å and 3 Te at 3.12 Å", "Ga": "6 Y (4 at 2.88 and 2 at 2.92 Å) [octahedron]", "Te1": "6 Y at 3.12 Å [TeY₆ octahedron, angles 83 to 97°]", "Te2": "6 Y (2 at 3.08 and 4 at 3.12 Å) [TeY₆ octahedron, angles 84 to 96°]", "S": "6 Y at 2.89 Å [SY₆ octahedron]"}, "shortest_distances_of_other_pairs_Å": {"Y–Y": 3.99}, "lowest_mixture_of_other_formulas": [{"formula": "Y4GaTe3", "space_group": "P2/c", "share_of_atoms": 0.667, "formation_energy_eV_per_atom": -1.428, "structure_is_from": "Alexandria"}, {"formula": "YGa", "space_group": "Cmcm", "share_of_atoms": 0.167, "formation_energy_eV_per_atom": -0.773, "structure_is_from": "the Materials Project"}, {"formula": "Y4GaS3", "space_group": "I4/mmm", "share_of_atoms": 0.167, "formation_energy_eV_per_atom": -1.961, "structure_is_from": "Alexandria"}], "energy_above_that_mixture_meV_per_atom": 45}, "notes_on_the_results": {"notes": ["Through its 3 Te, Y1 shares edges with 3 Y, and corners with 9 Y (Y–Te–Y 84 to 180°). Through its 3 Te and 1 S, Y2 shares edges with 5 Y, and corners with 10 Y (Y–S/Te–Y 83 to 180°). That count leaves out Ga.", "The formation energy is relative to hcp Y (ferromagnetic in r²SCAN+rVV10, unlike the real metal; the moments lower that metal by about 40 meV per Y atom), α-Ga, trigonal Te and orthorhombic S₈.", "No lower state came from starting with parallel or opposed spins."], "on_the_method": {"known_error": "On compounds with a large volume per atom in our tests, it missed measured formation enthalpies by 0.06 eV per atom and volumes by 1.7% on average. Its competing phases and elements may have used any of our builds. Put on one zero, their energies agreed within 0.13 meV per atom in nine of ten, but about one magnetic run in fifty ended in another state."}}, "run_times": {"relaxation_and_ground_state": ["The learned potential PET-MAD, first guess at the structure, which DFT may not use (16 atoms): 12 s on 4 vCPUs (AMD EPYC).", "r²SCAN+rVV10 single point, 3 runs (16 atoms): from 8 s (108 k-points, light settings) to 14 s (3×3×3 k-mesh, spin-polarised) on 4 vCPUs (AMD EPYC), summing to 30 s.", "r²SCAN+rVV10 single point, 8 runs: from 8 s (16 atoms, 108 k-points, spin-polarised, light settings) to 85 s (32 atoms, 54 k-points, spin-polarised, light settings) on 16 vCPUs, summing to 3.6 min.", "r²SCAN+rVV10 relaxation (16 atoms, 108 k-points, 6 steps): 23 s on 16 vCPUs (Intel Xeon).", "r²SCAN+rVV10 single point with band energies (16 atoms, 5×5×5 k-mesh, bands at 65 k-points): 13 s on 16 vCPUs (Intel Xeon).", "r²SCAN+rVV10 single point with density of states (16 atoms, 4×4×4 k-mesh, 8×8×8 k-mesh for the density of states): 26 s on 16 vCPUs (Intel Xeon).", "r²SCAN+rVV10+SOC single point with density of states (16 atoms, 4×4×4 k-mesh, 8×8×8 k-mesh for the density of states): 87 s on 16 vCPUs (Intel Xeon).", "Together these used 1.7 vCPU-hours."]}}